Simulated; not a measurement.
{"formula": "TbBi2O4Br", "space_group": "P4/mmm", "property": "Bader charges", "method": {"name": "r²SCAN, with Bader's analysis of the density", "program": "our DFT code", "known_error": "In our tests on ten compounds of lanthanides with 4f in the core, our DFT code's charge on the lanthanide was 0.03 to 0.08 e higher than VASP's, and no other element's differed by more."}, "notes": ["A Bader charge is not an oxidation state: in a salt it's usually smaller, and in an alloy it also counts how the atoms share the space.", "Our own script averages the atoms' charges, and gives any maximum of the density on a bond between two like atoms of a non-metal or metalloid to those atoms.", "The values leave out spin–orbit coupling.", "The remaining notes are on the crystal's structure and ground state.", "Tb is calculated as trivalent, with its 4f electrons held in the core, so their moment and levels are left out. Its PAW file is pslibrary's, regenerated with an added f projector that was set by agreement with VASP.", "Tb's filled 4f level can really lie above the anions' bands, and narrow the gap greatly.", "The gap in r²SCAN is typically 20 to 30% too narrow, by our tests.", "With spin–orbit coupling a gap in r²SCAN is usually too narrow, so it needn't be nearer the real one than the gap without.", "The ground state's values with spin–orbit coupling are our DFT code's without it, plus the changes that VASP finds in r²SCAN, since our DFT code can't add it with our PAW files that hold 4f electrons in the core."], "caution": "The crystal's structure or ground state is in some doubt; see the notes after the results.", "structure": {"cell": {"a": 3.886, "c": 9.265}, "sites": [["Tb", "1a", 0, 0, 0], ["Bi", "2h", 0.5, 0.5, 0.2683], ["O", "4i", 0, 0.5, 0.1497], ["Br", "1b", 0, 0, 0.5]], "relaxed_in": "r²SCAN", "starting_structure": "a measured one from the Crystallography Open Database"}, "values": {"mean_charges_e": {"Tb": 2.25, "Bi": 1.87, "O": -1.31, "Br": -0.72}, "mean_basin_volumes_Å3": {"Tb": 13.4, "Bi": 20.2, "O": 13.3, "Br": 32.9}}, "ground_state": {"method": "r²SCAN", "program": "our DFT code", "energy_above_hull_meV_per_atom": 0, "magnetic_order_without_4f_moments": "none"}, "notes_on_the_results": {"notes": ["The remaining notes are on the crystal's structure and ground state.", "The ground state's band edges weren't searched for again with spin–orbit coupling, so its gap with that may be too wide."]}, "run_times": {"this_property": ["Our DFT code, r²SCAN single point with Bader charges (8 atoms, 256 k-points): 10 s on 4 vCPUs (AMD EPYC)."]}}